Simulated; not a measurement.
{"formula": "BaBeS2", "space_group": "Ama2", "property": "refractive index and optical absorption", "method": {"name": "r²SCAN by independent particles, moved to HSE06's gap, without excitons, local fields, phonons or spin–orbit coupling", "program": "dft", "known_error": "In our tests on 54 crystals with direct gaps over 1.2 eV, it missed the refractive index measured below the gap by 3% on average, while Abbe numbers were about a quarter too high, and absorption near the edge was often only half the measured."}, "notes": ["The onsets share the error of HSE06's gap. In our tests on 150 semiconductors to which it gave 1 to 4 eV, HSE06 missed the measured gap by 0.3 eV on average, and was up to about 1 eV too narrow in ionic ones.", "Coordinates of k are in the reciprocal axes of the conventional cell.", "The remaining notes are on the crystal's structure and ground state.", "The gap in r²SCAN is typically 20 to 30% too narrow, by our tests."], "structure": {"cell": {"a": 5.321, "b": 11.448, "c": 6.42}, "sites": [["Ba", "4b", 0.25, 0.1932, 0], ["Be", "4a", 0, 0, 0.3698], ["S", "4b", 0.25, 0.1133, 0.5291], ["S", "4b", 0.25, 0.4087, 0.6698]], "relaxed_in": "r²SCAN", "starting_structure": "a calculated one from the Alexandria database"}, "values": {"refractive_index_at_long_wavelengths": 2.14, "electronic_permittivity": 4.59, "refractive_index_at_589_nm": 2.22, "refractive_index_at_589_nm_by_polarisation": {"along a": 2.26, "along b": 2.2, "along c": 2.21}, "birefringence_at_long_wavelengths": 0.052, "birefringence_at_589_nm": 0.058, "abbe_number": 20, "onset_of_direct_absorption_at_1_per_μm_eV": 4.04, "onset_above_band_gap_eV": 0.26, "onset_of_direct_absorption_at_10_per_μm_eV": 4.26, "direct_absorption_at_589_nm_per_μm": 0, "efficiency_of_an_ideal_solar_cell_0.5_μm_thick_by_direct_absorption_percent": 0.0}, "ground_state": {"method": "r²SCAN", "program": "dft", "energy_above_hull_meV_per_atom": 80, "magnetic_order": "none"}, "notes_on_the_results": {"notes": ["Every transition is moved up by 0.57 eV, which makes the least direct gap 3.91 eV, as in HSE06. The band gap in HSE06 is 3.77 eV, and without phonons nothing is absorbed between the two.", "The transition across r²SCAN's least direct gap, at a point near k = (0.33, 0, 0), is weak: its Kane energy 2|p|²/m is 0.02 eV, as a mean over polarisations (0.00 along a, 0.06 along b and 0.00 along c). The first transition at that point whose mean Kane energy is 1 eV or more lies 0.37 eV higher.", "The polarisations' onsets lie close together: their spread, from where one reaches 1 per μm to where all do, is 0.02 eV.", "Up to 11 eV, the mean ε₂, smoothed by 0.1 eV, has a peak of 7.2 at 7.6 eV."]}, "run_times": {"this_property": ["HSE06 single point with band energies (8 atoms, 36 k-points, bands at 5 k-points): 64 s on 16 vCPUs (Intel Xeon).", "r²SCAN single point with independent-particle optics (8 atoms, 96 k-points, 48-point k-mesh for the optics, 71 bands, k·p interpolation between the k-points): 53 s on 4 vCPUs (Intel Xeon).", "r²SCAN single point with independent-particle optics (8 atoms, 96 k-points, 1 k-point for the optics, 27 empty bands): 21 s on 4 vCPUs (Intel Xeon).", "Together these used 22 vCPU-minutes."]}}